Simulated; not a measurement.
{"formula": "BaCu2As4", "space_group": "Fddd", "property": "plasma frequency and Fermi velocity", "method": {"name": "r²SCAN", "program": "The DFT code and BoltzTraP2 26.3.1", "known_error": "In our tests on 28 metals, its plasma frequencies missed the measured ones by 13% in the median and were mostly too high, most of all in the magnets Fe and FeSn, at 1.7 and 2.6 times the measured."}, "notes": ["BoltzTraP2 interpolated the bands from 818 irreducible k-points. The sums over the Fermi surface are at 300 K, without spin–orbit coupling. The plasma frequency is Drude's, unscreened. All electrons are taken to have one mean free path λ, which isn't calculated. Correlations that make electrons heavier are left out."], "structure": {"origin_choice": 2, "cell": {"a": 5.827, "b": 10.569, "c": 20.245}, "sites": [["Ba", "8a", 0.125, 0.125, 0.125], ["Cu", "16g", 0.125, 0.125, 0.4994], ["As", "32h", 0.0606, 0.31, 0.568]], "relaxed_in": "r²SCAN", "starting_structure": "a calculated one, made by putting other elements into a structure from the Materials Project or the Crystallography Open Database and relaxing it with the learned potential PET-OMat"}, "values": {"plasma_frequency_eV": 2.13, "rms_fermi_velocity_1e5_m_per_s": 3.92, "resistivity_times_mean_free_path_1e-16_ohm_m2": 45.4, "lowest_plasma_frequency_eV": 2.06, "highest_plasma_frequency_eV": 2.19, "resistivity_times_mean_free_path_along_best_axis_1e-16_ohm_m2": 42.6, "resistivity_times_mean_free_path_along_worst_axis_1e-16_ohm_m2": 47.9}, "ground_state": {"method": "r²SCAN", "program": "dft", "energy_above_hull_meV_per_atom": 0, "magnetic_order": "none"}, "notes_on_the_results": {"notes": ["The plasma frequency is 2.19 eV along a, 2.13 along c and 2.06 along b, with a root mean square of 2.13. On their own k-mesh, these sums have 0.25 states per eV and atom at the Fermi level.", "The resistivity times λ is 42.6 × 10⁻¹⁶ Ω m² along a, 46.1 along b and 47.9 along c, with a harmonic mean of 45.4."]}, "run_times": {"this_property": ["r²SCAN single point with band energies, 7 runs (14 atoms, 160 k-points): from 16 s (bands at 65 k-points) to 66 s (bands at 818 k-points) on 16 vCPUs, summing to 5.4 min.", "BoltzTraP2, band interpolation and Boltzmann transport, 4 runs (14 atoms, 4 bands): from 3 s (65 irreducible k-points) to 7 s (818 irreducible k-points) on 4 vCPUs (Intel Xeon), summing to 17 s.", "Together these used 88 vCPU-minutes."]}}